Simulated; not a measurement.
{"material": "amorphous SiO₂/largely crystalline HfO₂ with an oxide layer of 75% Ge and 25% Be", "family": "dipole layers between amorphous silica and largely crystalline hafnia", "design": {"dopant": "Ge", "codopant": "Be", "share": 25}, "added_cations_1e14_per_cm2": {"Be": 1.81, "Ge": 5.44}, "method": "Learned potentials made this structure. NEP89 quenched the two films, and PET-MAD relaxed them, and then, with every mass set to 25 u, melted the middle of the stack at 5000 K, held it at 3200 K for 4.5 ps, cooled it to 1400 K in 9 ps and then to 100 K, and relaxed it. r²SCAN at 500 eV (PAW, Γ point, dipole correction) then relaxed it for up to 12 steps, towards 0.12 eV/Å. Atoms tagged 0 stayed where the potentials put them, and those tagged 2 moved as one body. The undoped stacks' and crystalline oxides' values were calculated beforehand in the DFT code, with the same PAW files. A threshold shift is the vacuum step of a blank, which is the same stack with a layer of HfO₂, less this stack's.", "check_against_measurements": "This method missed its check: for six elements, differences between mean shifts were 0.32 V off, where 0.25 was allowed and predicting no change gives 0.44. That supports a large change's direction, and not its size. The other quantities are unchecked. No measured shift was compared for Be. No measured shift was compared for Ge.", "limits": "There is no silicon channel, gate metal or fixed charge, and the layer was put at the interface by hand. The potentials have no explicit long-range electrostatics. PET-MAD's energies favour large dipoles more than r²SCAN's do, so it probably exaggerates differences between layers. The slab's free faces can set its gap. The melt's height is fixed by an assumed volume for each oxide, which the added thickness mostly repeats.", "note": "This is one small glass. Its step scatters from glass to glass by 0.6 to 1.2 V, depending on the layer, so only the mean of many is a prediction. A state's shares are as the DFT code divides it among the atoms, and another division would give other shares.", "zero_of_the_shifts": "The blank only adds HfO₂ to HfO₂, which should shift nothing, yet its vacuum step lies 0.26 ± 0.05 V from that of the stack with no layer, for an unknown cause. So the zero of these shifts is unsure by about that much, and those from the blank were mostly more negative than the measured ones. This layer's mean shift is negative from the blank and positive from the stack with no layer, so the calculation doesn't show which way it moves a threshold.", "threshold_shift_of_all_cells_V": {"mean": -0.013, "standard_error": 0.083, "cells": 125, "mean_from_the_stack_with_no_layer": 0.26}, "r2SCAN": {"vacuum_step_hafnia_less_silica_eV": 1.05, "slab_gap_eV": 2.42, "highest_filled_state_shares": {"O": 0.95, "Si": 0.0, "Hf": 0.05, "Ge": 0.0, "Be": 0.0}, "lowest_empty_state_shares": {"O": 0.62, "Si": 0.38, "Hf": 0.0, "Ge": 0.0, "Be": 0.0}, "threshold_shift_V": -2.745, "largest_force_left_eV_per_angstrom": 0.031, "dopants": {"Be": {"effective_coordination_number": 3.43, "oxygen_bond_angstrom": 1.58, "share_of_its_oxygens_on_Si": 0.43, "share_of_its_oxygens_on_Hf": 0.71}, "Ge": {"effective_coordination_number": 4.22, "oxygen_bond_angstrom": 1.779, "share_of_its_oxygens_on_Si": 0.18, "share_of_its_oxygens_on_Hf": 0.77}}, "Si_O_Si_bridges": 43, "oxygens_on_one_Si": 9, "O_O_bonds": 0}, "structure_from_the_learned_potentials": {"cell_angstrom": [10.5, 10.5, 29.0], "elements": "O O O O O Si Si O O O O O O O Si O O Si O O O Si Si Si Si O O Si O O O Si O Si O O O O O O O Si O O O Si O Si O O Si Si O O Si O Si O O Si Si O O O Si O Si O O Si O Si O O O O Hf Hf O Hf Hf O O O O O O O O Hf O O Hf Hf O Hf O Hf Hf O O O Hf O Hf Hf O Hf O Hf O O O O Hf O Hf Hf O Hf O Hf O Hf O O O O O O O O O O O O O O O Hf Hf Hf O O O O Ge Ge Ge O Ge O O O O O O Be O Ge O O Be O O Ge", "tags": "0001000011000001111000010111010011111001001001101011111011010011100111102112122122111112222121222111112112221121221212221112111222121122212121121111111111111111111111", "positions_angstrom": [[8.595, 2.858, 5.292], [7.49, 2.323, 7.602], [4.572, 2.184, 7.886], [2.696, 6.271, 12.298], [8.938, 7.068, 8.543], [7.246, 3.088, 6.193], [4.482, 1.883, 6.297], [7.182, 4.684, 6.475], [5.638, 0.572, 12.346], [1.719, 9.696, 10.285], [0.291, 10.341, 7.956], [3.583, 8.041, 5.84], [9.866, 8.601, 6.25], [5.073, 6.066, 6.404], [10.054, 2.414, 5.894], [0.259, 1.764, 13.932], [0.129, 5.988, 12.217], [3.865, 2.636, 9.281], [3.512, 4.215, 9.568], [5.875, 2.416, 5.613], [7.478, 7.368, 6.442], [3.532, 6.531, 6.444], [8.811, 2.454, 8.524], [3.196, 7.613, 13.11], [6.568, 6.095, 6.978], [8.755, 3.56, 9.699], [2.633, 1.421, 9.15], [0.824, 2.31, 12.511], [2.935, 6.519, 7.964], [5.118, 3.175, 12.872], [10.207, 0.818, 5.556], [3.209, 9.513, 6.427], [9.941, 2.298, 11.621], [8.483, 8.778, 11.358], [9.557, 8.312, 17.872], [1.896, 1.157, 11.996], [9.01, 1.119, 9.39], [2.65, 5.409, 5.63], [6.499, 6.269, 8.6], [4.817, 2.175, 10.464], [4.184, 0.282, 6.052], [2.167, 3.931, 6.171], [1.395, 5.599, 10.109], [8.343, 9.506, 8.069], [10.048, 2.59, 7.504], [7.666, 6.867, 9.546], [3.645, 4.251, 14.973], [9.527, 10.202, 8.966], [8.227, 5.833, 10.599], [0.786, 3.398, 5.468], [1.505, 5.333, 11.765], [1.664, 10.034, 11.95], [9.651, 9.272, 10.284], [2.839, 9.018, 12.374], [9.045, 5.96, 11.995], [2.064, 4.099, 7.806], [2.377, 10.364, 9.043], [2.535, 7.667, 14.571], [1.741, 9.798, 5.832], [8.628, 3.215, 11.323], [8.673, 8.107, 7.274], [3.147, 9.31, 8.03], [8.766, 7.525, 12.359], [4.814, 7.473, 13.131], [5.765, 7.028, 14.367], [3.262, 2.797, 5.766], [2.335, 5.307, 8.876], [7.292, 8.23, 10.351], [4.384, 0.324, 15.014], [5.684, 2.067, 11.833], [8.14, 10.021, 12.322], [0.245, 10.005, 6.366], [3.947, 2.688, 23.642], [4.71, 2.659, 20.0], [10.059, 0.812, 18.041], [1.505, 2.688, 23.702], [8.803, 1.107, 19.558], [2.654, 4.437, 23.276], [9.154, 7.937, 21.688], [0.651, 9.712, 18.215], [0.066, 6.186, 22.178], [9.195, 9.692, 23.638], [7.703, 4.601, 17.824], [4.177, 8.133, 17.782], [6.124, 5.436, 14.296], [2.444, 10.184, 19.311], [4.474, 0.786, 17.531], [9.194, 2.691, 23.64], [6.753, 2.689, 23.695], [2.653, 0.937, 23.275], [6.434, 0.939, 21.877], [0.717, 4.369, 15.227], [7.9, 4.438, 23.269], [4.008, 4.522, 19.533], [1.505, 9.685, 23.701], [0.068, 2.689, 22.172], [9.157, 0.945, 21.684], [2.276, 3.91, 16.283], [4.092, 0.772, 19.526], [7.305, 1.593, 17.386], [5.244, 6.249, 19.993], [7.454, 0.643, 14.382], [2.654, 7.936, 23.278], [2.239, 9.487, 16.527], [1.279, 5.944, 18.627], [5.316, 6.189, 22.168], [6.43, 4.439, 21.878], [7.901, 7.938, 23.27], [7.13, 7.821, 14.497], [6.161, 0.621, 15.965], [3.906, 0.939, 21.69], [1.611, 7.913, 18.655], [6.754, 6.19, 23.693], [3.947, 9.691, 23.647], [8.64, 8.177, 19.663], [3.905, 7.943, 21.691], [3.392, 8.14, 19.634], [7.903, 0.939, 23.267], [1.182, 0.938, 21.886], [0.069, 9.686, 22.171], [10.386, 6.073, 20.059], [9.076, 4.297, 19.582], [10.303, 2.737, 20.09], [5.316, 2.689, 22.169], [5.982, 2.925, 15.652], [10.286, 9.556, 20.061], [7.785, 2.787, 19.711], [1.18, 4.44, 21.89], [1.507, 6.186, 23.708], [3.95, 6.189, 23.644], [4.938, 9.598, 20.056], [6.755, 9.69, 23.696], [9.172, 6.35, 15.722], [2.298, 6.208, 16.781], [9.152, 4.445, 21.685], [3.903, 4.443, 21.688], [9.195, 6.188, 23.649], [8.666, 4.427, 12.445], [1.182, 7.933, 21.889], [8.331, 8.092, 16.127], [5.316, 9.69, 22.172], [9.503, 0.191, 13.91], [8.675, 3.452, 15.661], [6.432, 7.94, 21.879], [5.206, 4.804, 17.964], [9.544, 9.488, 15.397], [6.489, 5.847, 18.632], [3.198, 0.489, 16.264], [7.358, 3.223, 16.794], [2.434, 4.114, 18.342], [9.754, 4.774, 16.059], [2.219, 1.906, 16.337], [6.841, 7.27, 17.654], [7.868, 6.15, 19.749], [7.713, 9.862, 19.627], [4.893, 7.38, 15.73], [2.768, 6.151, 19.933], [6.872, 0.115, 13.025], [0.292, 9.722, 12.693], [3.114, 7.69, 16.254], [10.307, 4.669, 17.778], [7.246, 2.431, 11.51], [5.638, 8.127, 17.053], [1.557, 3.761, 12.213], [6.596, 9.35, 16.595], [5.23, 3.954, 14.407]]}, "structure_after_r2SCAN": {"cell_angstrom": [10.5, 10.5, 29.0], "elements": "O O O O O Si Si O O O O O O O Si O O Si O O O Si Si Si Si O O Si O O O Si O Si O O O O O O O Si O O O Si O Si O O Si Si O O Si O Si O O Si Si O O O Si O Si O O Si O Si O O O O Hf Hf O Hf Hf O O O O O O O O Hf O O Hf Hf O Hf O Hf Hf O O O Hf O Hf Hf O Hf O Hf O O O O Hf O Hf Hf O Hf O Hf O Hf O O O O O O O O O O O O O O O Hf Hf Hf O O O O Ge Ge Ge O Ge O O O O O O Be O Ge O O Be O O Ge", "tags": "0001000011000001111000010111010011111001001001101011111011010011100111102112122122111112222121222111112112221121221212221112111222121122212121121111111111111111111111", "positions_angstrom": [[8.595, 2.858, 5.292], [7.49, 2.323, 7.602], [4.572, 2.184, 7.886], [2.701, 6.341, 12.355], [8.938, 7.068, 8.543], [7.246, 3.088, 6.193], [4.482, 1.883, 6.297], [7.182, 4.684, 6.475], [5.673, 0.61, 12.375], [1.763, 9.692, 10.318], [0.291, 10.341, 7.956], [3.583, 8.041, 5.84], [9.866, 8.601, 6.25], [5.073, 6.066, 6.404], [10.054, 2.414, 5.894], [0.262, 1.803, 13.908], [0.134, 5.972, 12.208], [3.897, 2.639, 9.303], [3.53, 4.22, 9.544], [5.875, 2.416, 5.613], [7.478, 7.368, 6.442], [3.532, 6.531, 6.444], [8.811, 2.454, 8.524], [3.25, 7.661, 13.186], [6.568, 6.095, 6.978], [8.762, 3.577, 9.674], [2.668, 1.416, 9.164], [0.864, 2.345, 12.511], [2.935, 6.519, 7.964], [5.255, 3.256, 12.874], [10.207, 0.818, 5.556], [3.209, 9.513, 6.427], [10.025, 2.371, 11.553], [8.493, 8.787, 11.374], [9.687, 8.341, 17.932], [1.928, 1.18, 11.997], [9.007, 1.119, 9.38], [2.65, 5.409, 5.63], [6.499, 6.269, 8.6], [4.854, 2.206, 10.485], [4.184, 0.282, 6.052], [2.167, 3.931, 6.171], [1.449, 5.622, 10.137], [8.343, 9.506, 8.069], [10.048, 2.59, 7.504], [7.668, 6.869, 9.556], [3.765, 4.357, 14.968], [9.527, 10.202, 8.966], [8.237, 5.832, 10.594], [0.786, 3.398, 5.468], [1.548, 5.368, 11.809], [1.698, 10.054, 11.992], [9.656, 9.278, 10.282], [2.883, 9.062, 12.434], [9.052, 5.955, 11.998], [2.064, 4.099, 7.806], [2.436, 10.357, 9.089], [2.617, 7.734, 14.652], [1.741, 9.798, 5.832], [8.663, 3.226, 11.306], [8.673, 8.107, 7.274], [3.147, 9.31, 8.03], [8.777, 7.52, 12.35], [4.87, 7.513, 13.182], [5.862, 7.1, 14.411], [3.262, 2.797, 5.766], [2.335, 5.307, 8.876], [7.301, 8.237, 10.353], [4.511, 0.331, 15.077], [5.741, 2.1, 11.854], [8.148, 10.021, 12.335], [0.245, 10.005, 6.366], [4.1, 2.707, 23.735], [4.848, 2.681, 20.08], [10.201, 0.815, 18.115], [1.659, 2.706, 23.795], [8.983, 1.118, 19.666], [2.808, 4.456, 23.37], [9.308, 7.956, 21.781], [0.804, 9.731, 18.306], [0.22, 6.205, 22.271], [9.349, 9.711, 23.731], [7.832, 4.615, 17.901], [4.306, 8.167, 17.847], [6.244, 5.512, 14.292], [2.59, 10.221, 19.395], [4.595, 0.829, 17.604], [9.348, 2.71, 23.733], [6.907, 2.708, 23.788], [2.807, 0.956, 23.368], [6.588, 0.958, 21.97], [0.844, 4.427, 15.284], [8.054, 4.458, 23.362], [4.144, 4.532, 19.608], [1.658, 9.704, 23.794], [0.221, 2.708, 22.265], [9.311, 0.964, 21.777], [2.427, 4.01, 16.327], [4.234, 0.788, 19.624], [7.422, 1.652, 17.404], [5.396, 6.275, 20.062], [7.506, 0.666, 14.403], [2.807, 7.955, 23.371], [2.37, 9.55, 16.609], [1.426, 5.978, 18.723], [5.47, 6.208, 22.261], [6.584, 4.458, 21.971], [8.055, 7.957, 23.363], [7.221, 7.907, 14.544], [6.273, 0.646, 16.057], [4.06, 0.958, 21.783], [1.769, 7.938, 18.741], [6.908, 6.208, 23.786], [4.101, 9.71, 23.74], [8.816, 8.194, 19.763], [4.059, 7.962, 21.784], [3.554, 8.153, 19.727], [8.057, 0.958, 23.36], [1.336, 0.957, 21.979], [0.223, 9.706, 22.264], [10.534, 6.098, 20.148], [9.215, 4.313, 19.674], [10.462, 2.77, 20.164], [5.47, 2.708, 22.262], [6.092, 2.993, 15.664], [10.45, 9.572, 20.149], [7.945, 2.786, 19.786], [1.334, 4.458, 21.984], [1.66, 6.205, 23.801], [4.103, 6.208, 23.737], [5.084, 9.617, 20.135], [6.908, 9.709, 23.789], [9.285, 6.395, 15.766], [2.432, 6.258, 16.852], [9.305, 4.464, 21.778], [4.056, 4.462, 21.781], [9.349, 6.207, 23.742], [8.656, 4.426, 12.436], [1.336, 7.952, 21.982], [8.445, 8.119, 16.214], [5.469, 9.709, 22.265], [9.524, 0.208, 13.947], [8.785, 3.527, 15.705], [6.586, 7.959, 21.972], [5.335, 4.821, 18.035], [9.632, 9.525, 15.421], [6.628, 5.868, 18.7], [3.334, 0.549, 16.329], [7.461, 3.285, 16.826], [2.583, 4.152, 18.392], [9.883, 4.825, 16.13], [2.408, 2.0, 16.313], [6.953, 7.257, 17.663], [8.013, 6.188, 19.81], [7.882, 9.87, 19.712], [4.997, 7.432, 15.776], [2.923, 6.17, 20.012], [6.904, 0.144, 13.065], [0.306, 9.743, 12.688], [3.234, 7.751, 16.333], [10.435, 4.737, 17.839], [7.307, 2.399, 11.469], [5.76, 8.145, 17.11], [1.624, 3.793, 12.237], [6.71, 9.382, 16.68], [5.352, 4.029, 14.426]]}, "run_times": ["melt and quench of 2 cells with the learned potential PET-MAD, 64 runs (166 atoms): 2,776 to 7,722 s each on 4 vCPUs (AMD EPYC, Intel Xeon).", "r²SCAN relaxation, 128 runs (166 atoms): 108 to 814 s each on 16 vCPUs (AMD EPYC, Intel Xeon).", "HSE06 single point, 4 runs (166 atoms): 473 to 689 s each on 16 vCPUs (AMD EPYC)."]}